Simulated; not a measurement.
{"formula": "Co2PdSn4", "space_group": "R-3m", "property": "plasma frequency and Fermi velocity", "method": {"name": "r²SCAN", "program": "The DFT code and BoltzTraP2 26.3.1", "known_error": "In our tests on 28 metals, its plasma frequencies missed the measured ones by 13% in the median and were mostly too high, most of all in the magnets Fe and FeSn, at 1.7 and 2.6 times the measured."}, "notes": ["BoltzTraP2 interpolated the bands from 12466 irreducible k-points. The sums over the Fermi surface are at 300 K, without spin–orbit coupling, averaged over magnetic domains. The plasma frequency is Drude's, unscreened. All electrons are taken to have one mean free path λ, which isn't calculated. Correlations that make electrons heavier are left out.", "These are the figures of the magnetic order that is given, and can change much with that order.", "The remaining notes are on the crystal's structure and ground state.", "r²SCAN puts the magnetic metals Cr, Fe and Co too low in energy beside many of their compounds, so one that has been made can seem unstable, most of all where that element is among its competing phases. r²SCAN puts grey tin, the reference for Sn, about 0.1 eV per atom too far below white tin, the metal (against the real difference in Mehl et al., arXiv:2010.07168). So a metal's formation energy can be about 0.1 eV too high for each Sn atom, as our fit to measured intermetallics also finds, with a wide scatter. That changes its energy above the hull only where elemental Sn is a competing phase."], "caution": "The crystal's structure or ground state is in some doubt; see the notes after the results.", "values": {"plasma_frequency_eV": 4.2, "rms_fermi_velocity_1e5_m_per_s": 4.84, "resistivity_times_mean_free_path_1e-16_ohm_m2": 14.3, "lowest_plasma_frequency_eV": 2.85, "highest_plasma_frequency_eV": 4.74, "resistivity_times_mean_free_path_along_best_axis_1e-16_ohm_m2": 11.4, "resistivity_times_mean_free_path_along_worst_axis_1e-16_ohm_m2": 29.1}, "structure": {"cell": {"a": 4.08, "c": 27.378}, "sites": [["Co", "6c", 0, 0, 0.098], ["Pd", "3a", 0, 0, 0], ["Sn", "6c", 0, 0, 0.199], ["Sn", "6c", 0, 0, 0.3859]], "relaxed_in": "r²SCAN", "starting_structure": "a calculated one from the Alexandria database"}, "ground_state": {"method": "r²SCAN", "program": "dft", "energy_above_hull_meV_per_atom": 97, "magnetic_order": "antiferromagnetic", "kind_of_order_is_decided_in_this_method": false}, "notes_on_the_results": {"notes": ["The plasma frequency is 4.74 eV in the ab plane and 2.85 along c, with a root mean square of 4.20. On their own k-mesh, these sums have 0.54 states per eV and atom at the Fermi level.", "The resistivity times λ is 11.4 × 10⁻¹⁶ Ω m² in the ab plane and 29.1 along c, with a harmonic mean of 14.3.", "The remaining notes are on the crystal's structure and ground state.", "The magnetic order is undecided, since the lowest states are too close to rank with confidence. Only some starts reach its moments, and DFT often gives such a metal moments that the real one lacks, so this one's may not be real."]}, "run_times": {"this_property": ["r²SCAN single point with band energies, 47 runs (14 atoms, 392 k-points, spin-polarised): from 44 s (bands at 88 k-points) to 2.8 min (bands at 499 k-points) on 16 vCPUs, summing to 69 min.", "BoltzTraP2, band interpolation and Boltzmann transport, 4 runs (14 atoms): from 6 s (20 bands, 88 irreducible k-points) to 19 s (22 bands, 1,628 irreducible k-points) on 4 vCPUs (AMD EPYC), summing to 41 s.", "BoltzTraP2, band interpolation and Boltzmann transport, 2 runs (14 atoms, 22 bands): 51 s (4,324 irreducible k-points) and 10 min (12,466 irreducible k-points) on 32 vCPUs.", "Together these used 24 vCPU-hours."]}}